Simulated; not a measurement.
{"formula": "SrSO3", "space_group": "Pnma", "property": "band gap", "method": {"name": "HSE06, without phonons or spin–orbit coupling, but for the values that name the coupling", "program": "our DFT code"}, "notes": ["HSE06's band edges were sought on its k-mesh, at points where the ground state's bands lie at or near their edges, and where its own levels pointed to a narrower gap. So a place that symmetry doesn't fix is usually taken from those bands, and is only rough.", "Coordinates of k are in the reciprocal axes of the conventional cell."], "caution": "The crystal's structure or ground state is in some doubt; see the notes after the results.", "structure": {"cell": {"a": 12.094, "b": 5.272, "c": 4.437}, "sites": [["Sr", "4c", 0.1388, 0.25, 0.0525], ["S", "4c", 0.4143, 0.25, 0.0083], ["O", "4c", 0.4377, 0.25, 0.6676], ["O", "8d", 0.1621, 0.5212, 0.5554]], "relaxed_in": "r²SCAN", "starting_structure": "a guess, made by putting other elements into another crystal's structure, and relaxing or resizing it with learned potentials"}, "values": {"band_gap_eV": 6.25, "gap_type": "indirect, but nearly direct", "valence_top_at": "zone-boundary point k = (0, 0.5, 0.5)", "conduction_bottom_at": "near k = (0, 0.3, 0.46)", "least_direct_gap_eV": 6.26, "least_direct_gap_at": "zone-boundary point k = (0, 0.5, 0.5)", "band_gap_with_spin_orbit_eV": 6.25}, "ground_state": {"method": "r²SCAN", "program": "our DFT code", "energy_above_hull_meV_per_atom": 71, "band_gap_eV": 5.2, "magnetic_order": "none"}, "notes_on_the_results": {"notes": ["At their nearest, the two edges' k-points lie 0.25 Å⁻¹ apart.", "Spin–orbit coupling doesn't change the gap in r²SCAN on this structure, and so is taken not to change HSE06's.", "The remaining notes are on the crystal's structure and ground state.", "Only estimates put some other structures of this formula higher, so one may still be lower. They rest partly on a stored DFT result in ABINIT's r²SCAN, shifted by a fit to the scale of our DFT code's r²SCAN, and partly on a structure that a learned potential relaxed, and DFT didn't."], "on_the_method": {"known_error": "In our tests on 19 crystals other than halides to which it gave over 6 eV, HSE06 missed the measured gap, mostly an edge of absorption, by 0.65 eV on average, and was usually too narrow."}}, "run_times": {"this_property": ["Our DFT code, HSE06 single point with band energies (20 atoms, 30 k-points, bands at 7 k-points): 17 s on 16 vCPUs (AMD EPYC).", "Our DFT code, r²SCAN+SOC single point with band energies (20 atoms, 40 k-points, with a search for the band edges over many further k-points): 16 s on 16 vCPUs (AMD EPYC).", "Together these used 8.8 vCPU-minutes.", "Of these, the runs added for a study of the band edges with spin–orbit coupling (methods run: r²SCAN+SOC) used 4.3 vCPU-minutes.", "A calculation may also rest on runs that weren't added for it."]}}